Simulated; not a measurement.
{"fragment": "CH3", "formula": "CH3", "face": "RuAl(110)", "about": "Part of a network of reactions for the thermal atomic layer deposition of RuAl on itself. The slab was cut from the crystal at rev-vdW-DF2's lattice (a = 2.993 Å), and is 6.3 Å thick, with its lowest 50% of atoms held and Al and Ru outermost. In rev-vdW-DF2 its surface energy is 42% above that of the lowest face that was tried, (100), at chemical potentials midway between those of the film's equilibria with its two neighbouring solids. In rev-vdW-DF2's tests of this slab with Cl, CO and an adatom, a finer k-mesh than the energies' moved an energy of adsorption by up to 0.007 eV (0.4%), a wider cell (where the site was the same) by 0.01 eV (0.6%), and more held layers by 0.05 eV (2.7%), where the percentages are of those energies' mean size. The clean slab has no moment in rev-vdW-DF2, but r²SCAN+rVV10 has a magnetic state that is 1 meV an atom lower, which isn't used.", "method": "Plane-wave PAW DFT. rev-vdW-DF2 made the structures and vibrations, from starts that learned potentials proposed, and r²SCAN+rVV10, optB88-vdW and RPBE are single points on those structures. optB88-vdW is close kin to rev-vdW-DF2, so their agreement shows little, and RPBE has no dispersion, so it binds large fragments too weakly. A star marks what is adsorbed. Each fragment is alone in its cell on a clean face, where a film that grows is crowded and rough. Energies are electronic, with no zero-point energy unless they say so. The slab is Al32Ru32, with its lowest 32 atoms held, in a cell of 1.01 nm² by 22.5 Å, with a dipole correction. Its k-mesh is 2×2 shifted for structures and 3×3 for energies, which are extrapolated from a Gaussian smearing of 0.2 eV. Each energy had a search for lower electronic states. rev-vdW-DF2's also tested for a magnet, and the other methods have spin only where it found one. Free molecules and solids were relaxed in rev-vdW-DF2 too, in cells and meshes of their own, and each method has one cutoff for them and the slab. Atoms count as bonded within 1.22 times the sum of their covalent radii plus 0.1 Å, and hollows of different stacking aren't told apart. Wavenumbers are with the slab held still, so by the reduced mass the stretch of a bond to one of its atoms is too low, by up to about half where that atom is much the lighter.", "search": "The learned potential PET-MAD relaxed 32 starts, which were made by docking it at random sites. It then tried 16 changes to the lowest. Another learned potential relaxed 96 more starts. DFT relaxed 3 of the proposed structures.", "known_errors": ["Against 9 binding energies of H, O and small molecules on Ru, Rh and Ir, derived from measurements, the mean absolute error was 0.33 eV (29% of the mean size) in rev-vdW-DF2, 0.49 (43%) in r²SCAN+rVV10, 0.33 (29%) in optB88-vdW and 0.29 (25%) in RPBE. In rev-vdW-DF2, all of them were too strong. RPBE's error is mostly that of NH₃ and two alkanes, which it binds too weakly or not at all. In rev-vdW-DF2, 7 differences between them of over 0.2 eV (0.61 on average) were 25% off, and 100% had the right sign. So rev-vdW-DF2 missed our pass mark (0.2 eV and 25%, with differences under 50% off and 85% right in sign). Trends between faces are barely tested. No measured case had a halogen, a precursor or a large ligand, or was on Mo or a compound.", "A random 75 early fragments were searched again, about three times as hard and from another seed. In rev-vdW-DF2 that found a state over 0.1 eV lower (3% of a mean formation energy) in 6 of them, by at most 0.8 eV. The larger ones among them had had about 50 to 65 starts on PET-MAD, where later ones have 112."], "adsorption_energy_eV": {"reaction": "CH3(g) → CH3*", "unpaired_electrons_in_the_gas": 1, "rev-vdW-DF2": -2.2, "r²SCAN+rVV10": -2.17, "optB88-vdW": -2.08, "RPBE": -1.58, "range": "0.62 eV, 31% of their mean size (0.12 eV without RPBE)", "signs": "agree"}, "formation_energy_eV": {"reaction": "CH4(g) → CH3* + 0.5 H2(g)", "rev-vdW-DF2": 0.26, "r²SCAN+rVV10": 0.18, "optB88-vdW": 0.33, "RPBE": 0.79, "range": "0.61 eV, 156% of their mean size (0.15 eV without RPBE)", "signs": "agree"}, "desorption": {"about": "Whole, by detailed balance with an ideal gas, assuming that every collision sticks with no barrier, on 15 sites a nm². It may react sooner. The adsorbate's atoms vibrate harmonically on a rigid slab, with imaginary modes and those under 50 cm⁻¹ raised to that, which understates the entropy of what is loosely bound.", "°C": [200, 300, 400], "rev-vdW-DF2_zero_point_change_on_adsorbing_eV": 0.09, "free_energy_of_adsorption_at_10_Pa_eV": {"rev-vdW-DF2": [-0.99, -0.74, -0.5], "r²SCAN+rVV10": [-0.95, -0.71, -0.46], "optB88-vdW": [-0.86, -0.61, -0.37], "RPBE": [-0.37, -0.12, 0.12]}, "log10_rate_constant_per_s": {"rev-vdW-DF2": [-6.2, -2.2, 0.5], "r²SCAN+rVV10": [-5.8, -1.9, 0.8], "optB88-vdW": [-4.8, -1.1, 1.5], "RPBE": [0.4, 3.2, 5.2], "range": [6.6, 5.4, 4.7], "range_without_RPBE": [1.4, 1.1, 1.0]}}, "in_rev-vdW-DF2": {"bonded": "C to 1 Al and 2 Ru", "bonds_to_the_slab_Å": {"C1–Al(s)": [2.27], "C1–Ru(s)": [2.29, 2.29]}, "own_bonds_Å": {"C1–H2": 1.13, "C1–H3": 1.11, "C1–H4": 1.13}, "bader_charge_e": -0.5, "bader_charges_e": {"C1": -0.57, "H2": 0.03, "H3": 0.02, "H4": 0.03}, "work_function_eV": {"clean": 4.91, "with_it": 4.64}, "d_band_centre_of_the_bonded_atoms_when_clean_eV": -0.83, "largest_move_of_a_slab_atom_Å": 0.09, "wavenumbers_cm-1": "182 241 326 347 541 630 1200 1257 1330 2607 2630 2903", "structure_Å": "C1 0.00 0.00 1.67; H2 -0.98 -0.40 2.06; H3 0.79 -0.56 2.21; H4 0.05 1.06 2.06; Al(s) 1.23 -0.87 -0.03; Ru(s) 0.31 1.60 0.06; Ru(s) -1.40 -0.82 0.06"}, "run_times": ["a search for a fragment's poses with the learned potential PET-MAD (68 atoms): 69 s on 16 vCPUs (AMD EPYC).", "relaxations with a learned potential, and not DFT (68 atoms): 8 s on one shared H100.", "rev-vdW-DF2 relaxation of a slab, 4 runs (64 to 68 atoms): 22 to 120 s each on 16 vCPUs (AMD EPYC, Intel Xeon).", "rev-vdW-DF2 single point on a slab, with a search for lower electronic states, 3 runs (64 to 68 atoms): 40 to 566 s each on 16 vCPUs (AMD EPYC, Intel Xeon).", "r²SCAN+rVV10 single point on a slab, with a search for lower electronic states, 2 runs (64 to 68 atoms): 60 to 460 s each on 16 vCPUs (AMD EPYC, Intel Xeon).", "optB88-vdW single point on a slab, with a search for lower electronic states, 2 runs (64 to 68 atoms): 61 to 64 s each on 16 vCPUs (Intel Xeon).", "RPBE single point on a slab, with a search for lower electronic states, 2 runs (64 to 68 atoms): 19 to 22 s each on 16 vCPUs (AMD EPYC, Intel Xeon).", "rev-vdW-DF2 force constants of an adsorbate by finite differences in the DFT code (68 atoms): 216 s on 16 vCPUs (AMD EPYC)."]}